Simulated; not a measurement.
{"formula": "Li3Cr2TiO6", "space_group": "P-1", "property": "electric field gradients and quadrupole couplings", "method": {"name": "r²SCAN+U (U = 1 eV on Cr and 1.4 eV on Ti)", "program": "dft", "known_error": "In our tests on 74 crystals, none a known magnet or with a U, 83 quadrupole couplings lay typically 10% from the measured ones, but small ones can be far off, and in four salts with nearly degenerate d orbitals Fe's Mössbauer splittings were mostly 1.6 to 3 times too large."}, "notes": ["The gradients are for atoms at rest. Vzz is the tensor's principal value of largest size. A coupling is the size of eQVzz/h, for the isotope's tabulated quadrupole moment Q (Stone, IAEA, INDC(NDS)-0833, 2021). A site's number counts its element's sites in the structure's order.", "The gradients are those of the magnetic state, whose order, uneven filling of the orbitals or slight distortion can give a site a gradient or an asymmetry that the structure's symmetry forbids. Where it makes a site's atoms differ, the largest is given. An NQR line leaves out the hyperfine field of that order, which would split it.", "The remaining notes are on the crystal's structure and ground state.", "The crystal's structure is within 0.1 Å of space group C2/m.", "In our tests on oxides, the gap in r²SCAN with a U missed measured ones by 0.5 eV on average, and was about as often too wide as too narrow.", "r²SCAN+U can choose the wrong magnetic order, or give one to a crystal that really has none.", "With a U, an order of the d orbitals can distort a crystal far more than it really does."], "caution": "The crystal's structure or ground state is in some doubt; see the notes after the results.", "values": {"sites": {"Li1": {"Vzz_1e21_V_per_m2": -0.058, "asymmetry": 0.52, "isotope": "7Li", "quadrupole_coupling_size_MHz": 0.056, "highest_NQR_line_MHz": 0.029}, "Li2": {"Vzz_1e21_V_per_m2": 0.047, "asymmetry": 0.49, "isotope": "7Li", "quadrupole_coupling_size_MHz": 0.045, "highest_NQR_line_MHz": 0.024}, "Cr": {"Vzz_1e21_V_per_m2": 0.29, "asymmetry": 0.61, "isotope": "53Cr", "quadrupole_coupling_size_MHz": 1.07, "highest_NQR_line_MHz": 0.566}, "Ti": {"Vzz_1e21_V_per_m2": 5.68, "asymmetry": 0.35, "Vzz_axis": "at 30° to its shortest bond (to O)", "isotope": "49Ti", "quadrupole_coupling_size_MHz": 33.9, "highest_NQR_line_MHz": 7.18}, "O1": {"Vzz_1e21_V_per_m2": -2.54, "asymmetry": 0.73, "isotope": "17O", "quadrupole_coupling_size_MHz": 1.57, "highest_NQR_line_MHz": 0.435}, "O2": {"Vzz_1e21_V_per_m2": -1.46, "asymmetry": 0.02, "isotope": "17O", "quadrupole_coupling_size_MHz": 0.901, "highest_NQR_line_MHz": 0.27}, "O3": {"Vzz_1e21_V_per_m2": 2.11, "asymmetry": 0.44, "isotope": "17O", "quadrupole_coupling_size_MHz": 1.31, "highest_NQR_line_MHz": 0.379}}}, "structure": {"cell": {"a": 2.929, "b": 5.874, "c": 6.603, "alpha": 103.36, "beta": 102.76, "gamma": 90.59}, "sites": [["Li", "1a", 0, 0, 0], ["Li", "2i", 0.3317, 0.6654, 0.6569], ["Cr", "2i", 0.3279, 0.1665, 0.6649], ["Ti", "1c", 0, 0.5, 0], ["O", "2i", 0.1636, 0.599, 0.3316], ["O", "2i", 0.1796, 0.0692, 0.3462], ["O", "2i", 0.4891, 0.743, 0.0119]], "relaxed_in": "r²SCAN+U (U = 1 eV on Cr and 1.4 eV on Ti)", "starting_structure": "a calculated one from the Materials Project"}, "ground_state": {"method": "r²SCAN+U", "program": "dft", "energy_above_hull_meV_per_atom": 27, "magnetic_order": "antiferromagnetic"}, "notes_on_the_results": {"notes": ["The remaining notes are on the crystal's structure and ground state.", "The crystal's relaxation began in space group C2/m with 12 atoms in the primitive cell, and didn't keep that symmetry.", "The lowest calculated mixture of competing phases rests on the fitted energy of Cr, with which that metal's compounds are usually off by 0.1 eV for each of its atoms, and seldom by over 0.3. Alloys and other metal-rich compounds of Cr are left out in r²SCAN+U, and one of them might lower the mixture.", "The electrons with a U may settle in several states, and this is the lowest that a search found in this cell."]}, "run_times": {"this_property": ["r²SCAN+U single point with electric field gradients (24 atoms, 240 k-points, spin-polarised): 69 s on 16 vCPUs (Intel Xeon)."]}}